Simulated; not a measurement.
{"material": "amorphous SiO₂/largely crystalline HfO₂ with an oxide layer of 75% Zr and 25% Na", "family": "dipole layers between amorphous silica and largely crystalline hafnia", "design": {"dopant": "Zr", "codopant": "Na", "share": 25}, "added_cations_1e14_per_cm2": {"Na": 1.81, "Zr": 5.44}, "method": "Learned potentials made this structure. NEP89 quenched the two films, and PET-MAD relaxed them, and then, with every mass set to 25 u, melted the middle of the stack at 5000 K, held it at 3200 K for 4.5 ps, cooled it to 1400 K in 9 ps and then to 100 K, and relaxed it. r²SCAN at 500 eV (PAW, Γ point, dipole correction) then relaxed it for up to 12 steps, towards 0.12 eV/Å. Atoms tagged 0 stayed where the potentials put them, and those tagged 2 moved as one body. The undoped stacks' and crystalline oxides' values were calculated beforehand in the DFT code, with the same PAW files. A threshold shift is the vacuum step of a blank, which is the same stack with a layer of HfO₂, less this stack's.", "check_against_measurements": "This method missed its check: for six elements, differences between mean shifts were 0.32 V off, where 0.25 was allowed and predicting no change gives 0.44. That supports a large change's direction, and not its size. The other quantities are unchecked. No measured shift was compared for Na. No measured shift was compared for Zr.", "limits": "There is no silicon channel, gate metal or fixed charge, and the layer was put at the interface by hand. The potentials have no explicit long-range electrostatics. PET-MAD's energies favour large dipoles more than r²SCAN's do, so it probably exaggerates differences between layers. The slab's free faces can set its gap. The melt's height is fixed by an assumed volume for each oxide, which the added thickness mostly repeats.", "note": "This is one small glass. Its step scatters from glass to glass by 0.6 to 1.2 V, depending on the layer, so only the mean of many is a prediction. A state's shares are as the DFT code divides it among the atoms, and another division would give other shares.", "zero_of_the_shifts": "The blank only adds HfO₂ to HfO₂, which should shift nothing, yet its vacuum step lies 0.26 ± 0.05 V from that of the stack with no layer, for an unknown cause. So the zero of these shifts is unsure by about that much, and those from the blank were mostly more negative than the measured ones.", "threshold_shift_of_all_cells_V": {"mean": -0.462, "standard_error": 0.076, "cells": 128, "mean_from_the_stack_with_no_layer": -0.198}, "r2SCAN": {"vacuum_step_hafnia_less_silica_eV": -1.512, "slab_gap_eV": 1.795, "highest_filled_state_shares": {"O": 0.94, "Si": 0.06, "Hf": 0.0, "Zr": 0.0, "Na": 0.0}, "lowest_empty_state_shares": {"O": 0.35, "Si": 0.01, "Hf": 0.05, "Zr": 0.59, "Na": 0.0}, "threshold_shift_V": 0.117, "largest_force_left_eV_per_angstrom": 0.084, "dopants": {"Na": {"effective_coordination_number": 5.0, "oxygen_bond_angstrom": 2.465, "share_of_its_oxygens_on_Si": 0.45, "share_of_its_oxygens_on_Hf": 0.55}, "Zr": {"effective_coordination_number": 4.77, "oxygen_bond_angstrom": 2.056, "share_of_its_oxygens_on_Si": 0.44, "share_of_its_oxygens_on_Hf": 0.52}}, "Si_O_Si_bridges": 41, "oxygens_on_one_Si": 14, "O_O_bonds": 0}, "structure_from_the_learned_potentials": {"cell_angstrom": [10.5, 10.5, 29.0], "elements": "O O Si O Si O O O O O Si Si O O O O O O O Si O O Si O O O O O Si O O O O Si O Si O Si O O Si O O O Si O O O Si O Si Si Si Si Si O O O O O O O O O Si Si Si Si O Si O Si O O O Hf O O O O O O O Hf Hf O O O O O Hf Hf O O O O O O Hf Hf O O Hf O Hf O O Hf Hf O Hf Hf O O Hf O Hf O O Hf O O O O O O Hf O Hf O O Hf O O O Hf O Hf Hf O O Hf Hf O O O Zr Na O O O O O Zr Na O Zr O O Zr O Zr O Zr O", "tags": "111011001000011111000100110010101011101010011011010000000011000001111111212212121112222111212211112111111221122112221222212122221122111211222112111111111111111111111", "positions_angstrom": [[0.443, 3.42, 12.043], [10.279, 3.926, 9.399], [2.132, 0.603, 9.452], [2.556, 7.418, 8.683], [0.074, 2.847, 10.563], [4.715, 2.754, 11.24], [2.048, 0.667, 7.856], [3.734, 3.728, 5.922], [1.492, 9.632, 9.824], [0.396, 8.59, 7.639], [4.088, 7.032, 8.333], [5.14, 9.681, 6.804], [4.251, 5.845, 7.245], [4.024, 7.344, 14.103], [6.903, 9.34, 15.848], [6.649, 3.777, 12.644], [0.267, 7.285, 9.921], [1.002, 5.973, 12.404], [7.866, 5.01, 7.534], [4.957, 4.532, 6.607], [5.914, 10.472, 8.005], [8.331, 10.44, 9.241], [1.022, 4.642, 8.496], [4.654, 8.32, 7.543], [6.51, 1.33, 10.295], [6.336, 9.033, 10.155], [7.579, 8.41, 7.834], [7.849, 2.363, 8.273], [6.29, 4.392, 14.099], [9.134, 9.117, 5.762], [7.392, 3.799, 15.156], [1.551, 3.405, 7.584], [6.82, 4.122, 9.989], [1.189, 8.236, 8.987], [2.073, 9.327, 14.317], [0.046, 7.024, 11.489], [3.282, 7.603, 11.494], [7.139, 3.821, 8.353], [1.834, 4.392, 14.312], [9.204, 5.132, 5.39], [0.611, 4.544, 13.227], [6.347, 9.361, 5.728], [3.873, 10.435, 6.131], [2.117, 5.033, 9.558], [6.204, 9.297, 11.728], [7.524, 7.031, 5.647], [4.908, 5.3, 11.651], [1.182, 1.682, 10.214], [2.306, 0.413, 6.272], [3.686, 0.747, 9.949], [7.704, 5.474, 5.985], [7.001, 9.549, 8.829], [0.225, 5.644, 5.778], [2.143, 3.384, 6.043], [7.676, 8.526, 6.209], [5.615, 3.677, 7.824], [6.231, 4.824, 5.578], [2.024, 1.841, 5.539], [4.983, 6.799, 9.64], [9.155, 1.96, 10.662], [0.423, 7.21, 5.322], [0.58, 5.734, 7.372], [1.295, 9.807, 5.607], [1.266, 4.502, 5.214], [0.193, 8.676, 6.047], [4.651, 6.824, 11.213], [5.792, 3.986, 11.266], [7.985, 1.482, 9.63], [8.998, 6.559, 11.641], [4.967, 1.215, 10.829], [10.364, 5.627, 16.667], [5.734, 10.378, 16.34], [9.088, 6.812, 21.952], [6.104, 1.38, 15.939], [7.338, 9.564, 23.725], [5.591, 8.275, 23.346], [3.885, 8.212, 19.907], [2.092, 4.292, 21.762], [3.803, 5.47, 20.132], [3.842, 1.882, 23.784], [7.962, 4.67, 17.499], [9.718, 4.747, 13.995], [0.826, 2.804, 18.883], [9.094, 3.033, 23.35], [0.34, 0.448, 22.251], [5.596, 4.283, 21.765], [0.344, 1.882, 23.779], [3.352, 2.8, 16.909], [0.479, 5.543, 19.911], [7.365, 0.016, 20.148], [9.089, 8.276, 23.344], [3.877, 6.723, 18.467], [3.835, 9.566, 23.72], [7.339, 7.124, 23.772], [2.375, 0.207, 18.063], [0.467, 8.235, 19.658], [3.955, 6.314, 16.374], [5.918, 2.587, 18.524], [7.34, 5.692, 22.245], [1.893, 9.568, 16.251], [7.348, 6.895, 16.38], [9.008, 7.445, 14.619], [5.702, 9.351, 19.672], [7.248, 7.994, 19.838], [0.607, 6.778, 18.13], [3.837, 7.126, 23.772], [3.84, 4.321, 23.717], [1.97, 4.18, 19.628], [9.026, 9.115, 19.725], [0.336, 9.567, 23.716], [3.838, 5.695, 22.245], [5.428, 4.114, 19.748], [7.184, 5.219, 20.087], [7.344, 1.88, 23.786], [3.84, 0.448, 22.258], [0.342, 4.322, 23.713], [3.988, 1.539, 18.393], [5.594, 9.534, 21.767], [2.091, 6.814, 21.948], [5.594, 3.03, 23.352], [2.093, 1.562, 21.963], [5.429, 0.025, 17.968], [5.59, 6.808, 21.955], [5.402, 5.302, 18.17], [2.087, 9.538, 21.762], [9.092, 4.287, 21.762], [2.093, 3.034, 23.348], [5.593, 1.559, 21.97], [2.187, 9.372, 19.66], [4.396, 9.525, 15.856], [9.091, 1.562, 21.966], [7.342, 0.445, 22.259], [0.271, 0.206, 19.973], [9.042, 7.4, 18.228], [7.611, 9.315, 12.519], [2.089, 8.278, 23.341], [9.044, 9.976, 17.901], [7.201, 2.795, 16.976], [0.339, 5.697, 22.24], [7.344, 4.32, 23.72], [9.084, 9.537, 21.765], [7.142, 6.433, 18.43], [8.751, 5.424, 15.639], [0.34, 7.126, 23.767], [2.273, 5.347, 17.951], [2.346, 8.057, 17.886], [3.184, 4.423, 15.832], [10.046, 10.238, 11.376], [0.623, 0.552, 16.263], [3.93, 0.263, 20.115], [0.415, 8.366, 12.294], [0.329, 8.315, 16.482], [6.674, 6.018, 14.073], [2.293, 7.762, 13.21], [9.188, 3.93, 19.477], [4.818, 4.186, 14.709], [0.028, 1.133, 18.073], [5.166, 0.018, 11.973], [5.544, 7.845, 17.933], [8.798, 8.522, 16.468], [3.673, 2.946, 19.754], [5.279, 7.584, 15.611], [8.851, 2.121, 17.641], [7.891, 7.334, 13.024], [5.786, 7.723, 12.103]]}, "structure_after_r2SCAN": {"cell_angstrom": [10.5, 10.5, 29.0], "elements": "O O Si O Si O O O O O Si Si O O O O O O O Si O O Si O O O O O Si O O O O Si O Si O Si O O Si O O O Si O O O Si O Si Si Si Si Si O O O O O O O O O Si Si Si Si O Si O Si O O O Hf O O O O O O O Hf Hf O O O O O Hf Hf O O O O O O Hf Hf O O Hf O Hf O O Hf Hf O Hf Hf O O Hf O Hf O O Hf O O O O O O Hf O Hf O O Hf O O O Hf O Hf Hf O O Hf Hf O O O Zr Na O O O O O Zr Na O Zr O O Zr O Zr O Zr O", "tags": "111011001000011111000100110010101011101010011011010000000011000001111111212212121112222111212211112111111221122112221222212122221122111211222112111111111111111111111", "positions_angstrom": [[0.352, 3.345, 12.035], [10.243, 3.883, 9.344], [2.123, 0.582, 9.448], [2.556, 7.418, 8.683], [0.057, 2.826, 10.518], [4.623, 2.695, 11.122], [2.048, 0.667, 7.856], [3.734, 3.728, 5.922], [1.464, 9.626, 9.83], [0.396, 8.59, 7.639], [4.088, 7.032, 8.333], [5.14, 9.681, 6.804], [4.251, 5.845, 7.245], [3.904, 7.099, 14.074], [6.605, 9.103, 15.894], [6.484, 3.596, 12.616], [0.211, 7.3, 9.891], [0.824, 5.886, 12.396], [7.866, 5.01, 7.534], [4.957, 4.532, 6.607], [5.914, 10.472, 8.005], [8.331, 10.438, 9.216], [1.022, 4.642, 8.496], [4.654, 8.32, 7.543], [6.504, 1.302, 10.291], [6.389, 9.004, 10.175], [7.579, 8.41, 7.834], [7.849, 2.363, 8.273], [6.09, 4.177, 14.073], [9.134, 9.117, 5.762], [7.167, 3.531, 15.136], [1.551, 3.405, 7.584], [6.792, 4.103, 9.992], [1.189, 8.236, 8.987], [1.853, 9.018, 14.411], [-0.068, 6.978, 11.436], [3.166, 7.504, 11.498], [7.139, 3.821, 8.353], [1.615, 4.312, 14.326], [9.204, 5.132, 5.39], [0.418, 4.463, 13.213], [6.347, 9.361, 5.728], [3.873, 10.435, 6.131], [2.039, 5.037, 9.607], [6.158, 9.223, 11.744], [7.524, 7.031, 5.647], [4.841, 5.231, 11.619], [1.193, 1.675, 10.206], [2.306, 0.413, 6.272], [3.682, 0.638, 9.924], [7.704, 5.474, 5.985], [7.001, 9.549, 8.829], [0.225, 5.644, 5.778], [2.143, 3.384, 6.043], [7.676, 8.526, 6.209], [5.615, 3.677, 7.824], [6.231, 4.824, 5.578], [2.024, 1.841, 5.539], [4.96, 6.798, 9.652], [9.146, 1.929, 10.645], [0.423, 7.21, 5.322], [0.58, 5.734, 7.372], [1.295, 9.807, 5.607], [1.266, 4.502, 5.214], [0.193, 8.676, 6.047], [4.548, 6.755, 11.204], [5.706, 3.914, 11.212], [7.976, 1.47, 9.62], [8.883, 6.524, 11.591], [4.951, 1.152, 10.791], [10.03, 5.353, 16.705], [5.43, 10.132, 16.379], [8.742, 6.488, 21.986], [5.76, 1.138, 15.969], [6.993, 9.241, 23.76], [5.245, 7.952, 23.38], [3.551, 7.916, 19.951], [1.747, 3.969, 21.796], [3.471, 5.176, 20.161], [3.496, 1.558, 23.818], [7.629, 4.413, 17.501], [9.501, 4.646, 13.946], [0.494, 2.518, 18.911], [8.749, 2.71, 23.384], [-0.006, 0.125, 22.286], [5.25, 3.96, 21.799], [-0.002, 1.559, 23.813], [3.099, 2.568, 16.922], [0.148, 5.241, 19.941], [7.022, -0.288, 20.185], [8.743, 7.953, 23.378], [3.556, 6.451, 18.501], [3.49, 9.243, 23.754], [6.994, 6.801, 23.806], [2.042, -0.048, 18.092], [0.151, 7.942, 19.695], [3.649, 6.102, 16.386], [5.617, 2.319, 18.552], [6.994, 5.37, 22.28], [1.564, 9.279, 16.31], [7.064, 6.649, 16.408], [8.757, 7.246, 14.664], [5.38, 9.052, 19.709], [6.928, 7.691, 19.895], [0.287, 6.495, 18.161], [3.492, 6.803, 23.806], [3.494, 3.998, 23.752], [1.64, 3.894, 19.649], [8.704, 8.803, 19.768], [-0.01, 9.244, 23.75], [3.493, 5.372, 22.28], [5.094, 3.83, 19.77], [6.846, 4.92, 20.108], [6.998, 1.556, 23.821], [3.495, 0.125, 22.292], [-0.004, 3.999, 23.747], [3.679, 1.269, 18.405], [5.248, 9.211, 21.801], [1.745, 6.491, 21.982], [5.249, 2.707, 23.386], [1.747, 1.239, 21.998], [5.123, -0.25, 18.005], [5.244, 6.485, 21.99], [5.067, 5.017, 18.184], [1.742, 9.215, 21.796], [8.747, 3.964, 21.796], [1.747, 2.71, 23.382], [5.248, 1.236, 22.005], [1.868, 9.096, 19.693], [4.112, 9.251, 15.908], [8.745, 1.239, 22.0], [6.996, 0.122, 22.293], [-0.061, -0.085, 20.01], [8.718, 7.128, 18.278], [7.512, 9.166, 12.62], [1.743, 7.955, 23.375], [8.72, 9.7, 17.962], [6.889, 2.556, 16.986], [-0.006, 5.374, 22.274], [6.999, 3.997, 23.754], [8.738, 9.214, 21.8], [6.828, 6.149, 18.465], [8.463, 5.187, 15.616], [-0.005, 6.803, 23.802], [1.961, 5.075, 17.983], [2.034, 7.788, 17.934], [2.968, 4.207, 15.836], [10.062, 10.203, 11.363], [0.26, 0.233, 16.289], [3.597, -0.029, 20.14], [0.339, 8.283, 12.28], [0.02, 8.025, 16.562], [6.53, 5.782, 14.064], [2.155, 7.539, 13.208], [8.861, 3.653, 19.5], [4.619, 3.988, 14.704], [-0.307, 0.849, 18.101], [5.148, -0.026, 11.955], [5.243, 7.562, 17.996], [8.495, 8.276, 16.508], [3.338, 2.655, 19.763], [5.036, 7.351, 15.649], [8.527, 1.843, 17.62], [7.726, 7.157, 13.014], [5.67, 7.663, 12.091]]}, "run_times": ["melt and quench of 2 cells with the learned potential PET-MAD, 64 runs (165 atoms): 2,110 to 6,546 s each on 4 vCPUs (AMD EPYC, Intel Xeon).", "r²SCAN relaxation, 128 runs (165 atoms): 109 to 1,124 s each on 16 vCPUs (AMD EPYC, Intel Xeon).", "HSE06 single point, 4 runs (165 atoms): 453 to 757 s each on 16 vCPUs (AMD EPYC)."]}